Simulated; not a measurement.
{"material": "amorphous SiO₂/largely crystalline HfO₂ with an oxide layer of 75% Al and 25% Ag", "family": "dipole layers between amorphous silica and largely crystalline hafnia", "design": {"dopant": "Al", "codopant": "Ag", "share": 25}, "added_cations_1e14_per_cm2": {"Ag": 1.81, "Al": 5.44}, "method": "Learned potentials made this structure. NEP89 quenched the two films, and PET-MAD relaxed them, and then, with every mass set to 25 u, melted the middle of the stack at 5000 K, held it at 3200 K for 4.5 ps, cooled it to 1400 K in 9 ps and then to 100 K, and relaxed it. r²SCAN at 500 eV (PAW, Γ point, dipole correction) then relaxed it for up to 12 steps, towards 0.12 eV/Å. Atoms tagged 0 stayed where the potentials put them, and those tagged 2 moved as one body. The undoped stacks' and crystalline oxides' values were calculated beforehand in the DFT code, with the same PAW files. A threshold shift is the vacuum step of a blank, which is the same stack with a layer of HfO₂, less this stack's.", "check_against_measurements": "This method missed its check: for six elements, differences between mean shifts were 0.32 V off, where 0.25 was allowed and predicting no change gives 0.44. That supports a large change's direction, and not its size. The other quantities are unchecked. No measured shift was compared for Ag. Measured with Al alone, in other stacks: +40 mV for each 10¹⁴/cm² (Suarez-Segovia et al., IEEE Electron Device Letters), and +0.12 V for 0.56 nm of its oxide (Zheng et al., IEEE Transactions on Electron Devices, 2022).", "limits": "There is no silicon channel, gate metal or fixed charge, and the layer was put at the interface by hand. The potentials have no explicit long-range electrostatics. PET-MAD's energies favour large dipoles more than r²SCAN's do, so it probably exaggerates differences between layers. The slab's free faces can set its gap. The melt's height is fixed by an assumed volume for each oxide, which the added thickness mostly repeats.", "note": "This is one small glass. Its step scatters from glass to glass by 0.6 to 1.2 V, depending on the layer, so only the mean of many is a prediction. A state's shares are as the DFT code divides it among the atoms, and another division would give other shares.", "zero_of_the_shifts": "The blank only adds HfO₂ to HfO₂, which should shift nothing, yet its vacuum step lies 0.26 ± 0.05 V from that of the stack with no layer, for an unknown cause. So the zero of these shifts is unsure by about that much, and those from the blank were mostly more negative than the measured ones.", "threshold_shift_of_all_cells_V": {"mean": -0.353, "standard_error": 0.078, "cells": 125, "mean_from_the_stack_with_no_layer": -0.095}, "r2SCAN": {"vacuum_step_hafnia_less_silica_eV": -1.052, "slab_gap_eV": 3.28, "highest_filled_state_shares": {"O": 0.44, "Si": 0.02, "Hf": 0.0, "Al": 0.0, "Ag": 0.54}, "lowest_empty_state_shares": {"O": 0.46, "Si": 0.05, "Hf": 0.04, "Al": 0.03, "Ag": 0.42}, "threshold_shift_V": -0.54, "largest_force_left_eV_per_angstrom": 0.094, "dopants": {"Ag": {"effective_coordination_number": 3.25, "oxygen_bond_angstrom": 2.388, "share_of_its_oxygens_on_Si": 0.67, "share_of_its_oxygens_on_Hf": 0.33}, "Al": {"effective_coordination_number": 4.01, "oxygen_bond_angstrom": 1.791, "share_of_its_oxygens_on_Si": 0.38, "share_of_its_oxygens_on_Hf": 0.67}}, "Si_O_Si_bridges": 42, "oxygens_on_one_Si": 12, "O_O_bonds": 0}, "structure_from_the_learned_potentials": {"cell_angstrom": [10.5, 10.5, 28.0], "elements": "O O O Si O Si O Si O O O Si Si O Si O Si O O Si O O O Si Si O O O Si Si O Si O Si O Si O Si O Si O O Si O Si O O O O Si O O O O O O O O O O Si O Si O Si O O O O O Si O O O O O Hf O Hf Hf Hf Hf O O O O Hf O O Hf O O Hf O O Hf O O Hf O O O Hf O O O O Hf O Hf Hf O O O Hf O Hf O Hf O Hf O O Hf O O O O O O O O O O Hf Hf O Hf O Hf O O Hf O Al Al Al O Ag O Al O Al O O Ag O O Al O O O", "tags": "000101100101110000010110110111000110101010011011010010101100001101010001111121112211212122222212221121112121221222111212111222212112112122122112111111111111111111", "positions_angstrom": [[5.747, 2.725, 7.382], [1.735, 3.892, 5.414], [0.318, 4.396, 7.56], [6.234, 3.104, 8.874], [6.294, 5.914, 7.242], [4.801, 7.852, 13.351], [1.902, 3.878, 9.663], [0.259, 4.372, 5.933], [9.318, 0.576, 5.152], [0.512, 2.486, 11.661], [5.131, 6.697, 5.147], [9.679, 8.864, 11.223], [0.831, 4.936, 8.968], [3.975, 1.801, 14.351], [8.843, 1.992, 5.812], [10.344, 5.91, 5.53], [7.461, 5.685, 8.344], [9.013, 8.357, 5.792], [1.593, 8.544, 7.516], [6.862, 1.614, 11.462], [6.5, 4.325, 5.192], [5.552, 8.951, 9.656], [9.802, 7.659, 12.265], [5.953, 2.95, 5.793], [1.436, 8.075, 9.055], [6.342, 0.083, 11.683], [3.918, 0.04, 8.379], [10.32, 4.739, 10.318], [1.059, 3.89, 11.078], [4.182, 8.957, 8.77], [9.634, 3.344, 5.322], [9.035, 6.769, 5.994], [1.346, 0.962, 8.184], [3.269, 5.803, 11.896], [5.492, 7.195, 14.606], [6.416, 5.857, 5.613], [0.173, 8.628, 9.913], [2.049, 9.017, 6.034], [6.653, 1.894, 9.866], [10.226, 0.905, 8.215], [6.796, 6.212, 9.787], [4.352, 7.884, 7.485], [3.193, 3.701, 6.142], [1.289, 6.462, 8.938], [6.473, 9.114, 10.995], [0.735, 9.336, 5.176], [2.861, 8.573, 9.667], [5.819, 8.06, 12.095], [9.304, 1.963, 7.381], [9.873, 1.331, 11.308], [8.743, 6.346, 7.567], [9.842, 10.011, 7.488], [1.92, 4.869, 12.095], [4.4, 3.028, 5.229], [10.125, 10.324, 11.851], [3.531, 5.275, 6.623], [5.086, 3.932, 9.599], [2.208, 7.506, 15.609], [7.236, 1.981, 5.477], [2.794, 10.474, 6.141], [9.833, 9.723, 5.888], [7.792, 6.409, 5.039], [0.154, 0.26, 15.127], [9.059, 0.236, 14.925], [3.943, 6.858, 6.249], [9.776, 1.159, 9.715], [7.516, 4.09, 8.662], [8.076, 8.906, 10.713], [2.828, 7.73, 5.436], [3.059, 2.506, 7.264], [2.815, 0.906, 7.494], [8.435, 1.837, 11.826], [2.304, 2.742, 19.375], [4.626, 4.892, 12.218], [9.306, 2.811, 19.18], [0.307, 8.351, 17.541], [0.531, 5.609, 22.531], [5.649, 5.512, 19.177], [9.402, 4.12, 17.56], [0.659, 1.587, 18.745], [2.282, 8.273, 21.426], [7.529, 5.61, 22.531], [0.838, 9.469, 14.38], [0.594, 0.233, 16.768], [7.531, 6.862, 20.947], [7.918, 1.969, 16.967], [9.28, 8.273, 21.429], [5.735, 0.3, 18.538], [7.528, 4.138, 21.143], [5.777, 3.022, 21.433], [0.529, 9.388, 21.143], [9.278, 4.462, 22.958], [7.531, 0.357, 22.537], [7.528, 1.611, 20.955], [4.035, 8.424, 17.512], [0.53, 0.356, 22.537], [5.784, 9.71, 22.958], [2.28, 4.46, 22.961], [2.304, 5.665, 16.323], [7.936, 9.728, 17.268], [7.532, 9.391, 21.14], [0.879, 1.564, 14.521], [7.384, 6.31, 18.803], [9.387, 5.438, 19.084], [5.775, 1.654, 22.91], [4.057, 9.294, 13.78], [2.278, 6.902, 22.899], [0.457, 6.72, 18.802], [5.78, 6.905, 22.901], [4.028, 5.609, 22.529], [4.899, 3.517, 13.739], [4.026, 4.136, 21.141], [9.278, 9.708, 22.961], [9.281, 1.652, 22.91], [2.156, 9.281, 17.565], [9.091, 7.966, 19.263], [2.241, 2.362, 15.721], [2.277, 1.65, 22.912], [5.939, 9.053, 17.5], [5.777, 4.464, 22.955], [4.097, 1.718, 18.853], [5.912, 8.071, 19.283], [3.72, 2.152, 17.007], [2.278, 3.019, 21.436], [0.529, 6.861, 20.946], [4.03, 6.862, 20.946], [2.282, 9.707, 22.956], [6.692, 7.198, 17.0], [9.282, 6.903, 22.903], [9.483, 0.321, 19.024], [2.366, 0.308, 18.757], [0.53, 1.609, 20.954], [2.279, 5.741, 18.381], [2.208, 8.057, 19.295], [9.278, 3.021, 21.435], [4.118, 6.693, 18.795], [4.027, 1.61, 20.954], [5.782, 8.273, 21.427], [2.707, 4.164, 15.019], [4.032, 0.357, 22.536], [4.034, 9.389, 21.143], [5.872, 2.674, 19.308], [7.507, 1.422, 18.84], [0.53, 4.136, 21.144], [9.41, 9.31, 18.154], [5.253, 5.435, 10.358], [7.742, 0.504, 15.99], [3.374, 7.059, 12.945], [8.627, 6.108, 11.187], [3.727, 6.259, 10.431], [4.486, 0.226, 14.918], [4.27, 5.848, 16.824], [5.819, 6.001, 15.919], [5.909, 4.498, 14.986], [6.049, 10.444, 15.649], [10.26, 7.377, 14.423], [0.711, 2.888, 17.12], [7.675, 4.922, 17.255], [2.465, 8.94, 14.64], [0.241, 5.602, 16.854], [3.035, 10.203, 15.828], [6.085, 2.556, 12.512]]}, "structure_after_r2SCAN": {"cell_angstrom": [10.5, 10.5, 28.0], "elements": "O O O Si O Si O Si O O O Si Si O Si O Si O O Si O O O Si Si O O O Si Si O Si O Si O Si O Si O Si O O Si O Si O O O O Si O O O O O O O O O O Si O Si O Si O O O O O Si O O O O O Hf O Hf Hf Hf Hf O O O O Hf O O Hf O O Hf O O Hf O O Hf O O O Hf O O O O Hf O Hf Hf O O O Hf O Hf O Hf O Hf O O Hf O O O O O O O O O O Hf Hf O Hf O Hf O O Hf O Al Al Al O Ag O Al O Al O O Ag O O Al O O O", "tags": "000101100101110000010110110111000110101010011011010010101100001101010001111121112211212122222212221121112121221222111212111222212112112122122112111111111111111111", "positions_angstrom": [[5.747, 2.725, 7.382], [1.735, 3.892, 5.414], [0.318, 4.396, 7.56], [6.273, 3.064, 8.868], [6.294, 5.914, 7.242], [5.108, 7.676, 13.216], [1.923, 3.849, 9.633], [0.259, 4.372, 5.933], [9.318, 0.576, 5.152], [0.542, 2.496, 11.624], [5.131, 6.697, 5.147], [9.78, 8.826, 11.236], [0.871, 4.931, 8.954], [4.22, 1.672, 14.044], [8.843, 1.992, 5.812], [10.344, 5.91, 5.53], [7.461, 5.685, 8.344], [9.013, 8.357, 5.792], [1.593, 8.544, 7.516], [6.943, 1.547, 11.354], [6.5, 4.325, 5.192], [5.652, 8.971, 9.556], [9.852, 7.656, 12.324], [5.953, 2.95, 5.793], [1.515, 8.042, 9.049], [6.435, 0.012, 11.615], [3.918, 0.04, 8.379], [10.375, 4.784, 10.315], [1.096, 3.895, 11.051], [4.234, 8.965, 8.751], [9.634, 3.344, 5.322], [9.035, 6.769, 5.994], [1.346, 0.962, 8.184], [3.348, 5.782, 11.846], [5.869, 6.923, 14.359], [6.416, 5.857, 5.613], [0.272, 8.556, 9.94], [2.049, 9.017, 6.034], [6.77, 1.8, 9.75], [10.226, 0.905, 8.215], [6.829, 6.204, 9.782], [4.352, 7.884, 7.485], [3.193, 3.701, 6.142], [1.388, 6.433, 8.883], [6.605, 9.067, 10.879], [0.735, 9.336, 5.176], [2.934, 8.552, 9.663], [6.023, 7.909, 11.897], [9.304, 1.963, 7.381], [9.941, 1.297, 11.301], [8.743, 6.346, 7.567], [9.842, 10.011, 7.488], [1.994, 4.862, 12.057], [4.4, 3.028, 5.229], [10.25, 10.296, 11.822], [3.531, 5.275, 6.623], [5.138, 3.859, 9.639], [2.617, 7.423, 15.471], [7.236, 1.981, 5.477], [2.794, 10.474, 6.141], [9.833, 9.723, 5.888], [7.792, 6.409, 5.039], [0.497, 0.132, 14.806], [9.398, 0.132, 14.66], [3.943, 6.858, 6.249], [9.793, 1.14, 9.713], [7.516, 4.09, 8.662], [8.211, 8.893, 10.63], [2.828, 7.73, 5.436], [3.059, 2.506, 7.264], [2.815, 0.906, 7.494], [8.492, 1.757, 11.824], [2.681, 2.771, 19.011], [4.745, 4.928, 12.151], [9.666, 2.849, 18.799], [0.647, 8.386, 17.219], [0.914, 5.617, 22.176], [6.062, 5.535, 18.846], [9.689, 4.113, 17.14], [1.036, 1.633, 18.407], [2.665, 8.281, 21.072], [7.913, 5.618, 22.176], [1.155, 9.274, 14.167], [0.974, 0.276, 16.436], [7.915, 6.87, 20.593], [8.304, 2.024, 16.628], [9.664, 8.281, 21.075], [6.073, 0.307, 18.241], [7.912, 4.146, 20.789], [6.161, 3.03, 21.079], [0.913, 9.396, 20.789], [9.662, 4.47, 22.604], [7.915, 0.365, 22.182], [7.912, 1.619, 20.601], [4.41, 8.428, 17.206], [0.914, 0.364, 22.183], [6.168, 9.718, 22.604], [2.664, 4.467, 22.606], [2.718, 5.549, 16.047], [8.269, 9.867, 17.064], [7.916, 9.398, 20.785], [1.212, 1.407, 14.126], [7.76, 6.384, 18.485], [9.712, 5.447, 18.653], [6.158, 1.662, 22.555], [4.452, 9.147, 13.628], [2.662, 6.91, 22.544], [0.808, 6.718, 18.435], [6.163, 6.912, 22.546], [4.412, 5.617, 22.175], [5.048, 3.493, 13.62], [4.41, 4.144, 20.786], [9.662, 9.716, 22.607], [9.665, 1.66, 22.555], [2.515, 9.279, 17.258], [9.454, 7.981, 18.925], [2.538, 2.196, 15.379], [2.661, 1.657, 22.557], [6.285, 9.074, 17.174], [6.161, 4.472, 22.601], [4.485, 1.74, 18.506], [6.305, 8.079, 18.952], [4.04, 2.069, 16.656], [2.661, 3.027, 21.081], [0.913, 6.869, 20.591], [4.414, 6.87, 20.591], [2.666, 9.715, 22.602], [7.086, 7.265, 16.687], [9.666, 6.91, 22.548], [9.894, 0.344, 18.734], [2.726, 0.316, 18.434], [0.913, 1.617, 20.599], [2.617, 5.711, 18.067], [2.571, 8.028, 18.943], [9.662, 3.029, 21.08], [4.493, 6.68, 18.454], [4.41, 1.618, 20.599], [6.166, 8.281, 21.072], [3.119, 4.037, 14.705], [4.416, 0.364, 22.182], [4.418, 9.397, 20.788], [6.265, 2.684, 18.943], [7.885, 1.388, 18.496], [0.914, 4.144, 20.789], [9.774, 9.351, 17.859], [5.307, 5.391, 10.345], [8.082, 0.538, 15.677], [3.537, 7.046, 12.891], [8.608, 6.13, 11.284], [3.763, 6.207, 10.364], [4.811, 0.148, 14.625], [4.684, 5.747, 16.565], [6.364, 5.786, 15.762], [6.263, 4.293, 14.783], [6.392, 10.446, 15.36], [10.486, 7.133, 14.469], [1.049, 2.932, 16.741], [7.961, 5.01, 16.769], [2.802, 8.768, 14.368], [0.574, 5.62, 16.436], [3.332, 10.15, 15.507], [6.135, 2.562, 12.274]]}, "run_times": ["melt and quench of 2 cells with the learned potential PET-MAD, 64 runs (162 atoms): 2,179 to 6,500 s each on 4 vCPUs (AMD EPYC, Intel Xeon).", "r²SCAN relaxation, 127 runs (162 atoms): 92 to 948 s each on 16 vCPUs (AMD EPYC, Intel Xeon).", "HSE06 single point, 4 runs (162 atoms): 328 to 1,134 s each on 16 vCPUs (AMD EPYC, Intel Xeon)."]}